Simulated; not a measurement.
{"formula": "Ni3Cu", "space_group": "Cmmm", "property": "electric field gradients and quadrupole couplings", "method": {"name": "r²SCAN", "program": "our DFT code", "known_error": "In our tests on 74 crystals, none a known magnet or with a U, 83 quadrupole couplings lay typically 10% from the measured ones, but small ones can be far off, and in four salts with nearly degenerate d orbitals Fe's Mössbauer splittings were mostly 1.6 to 3 times too large."}, "notes": ["The gradients are for atoms at rest. Vzz is the tensor's principal value of largest size. A coupling is the size of eQVzz/h, for the isotope's tabulated quadrupole moment Q (Stone, IAEA, INDC(NDS)-0833, 2021). A site's number counts its element's sites in the structure's order.", "The gradients are those of the magnetic state, whose order, uneven filling of the orbitals or slight distortion can give a site a gradient or an asymmetry that the structure's symmetry forbids. Where it makes a site's atoms differ, the largest is given. An NQR line leaves out the hyperfine field of that order, which would split it.", "The remaining notes are on the crystal's structure and ground state.", "r²SCAN can give a metal moments that are too large, or that the real one lacks, and can choose the wrong order."], "caution": "Some of these results are doubtful; see the notes after them.", "values": {"sites": {"Ni1": {"Vzz_1e21_V_per_m2": -1.86, "asymmetry": 0.7, "isotope": "61Ni", "quadrupole_coupling_size_MHz": 7.3, "highest_NQR_line_MHz": 3.94}, "Ni2": {"Vzz_1e21_V_per_m2": 2.06, "asymmetry": 0.87, "isotope": "61Ni", "quadrupole_coupling_size_MHz": 8.07, "highest_NQR_line_MHz": 4.52}, "Cu": {"Vzz_1e21_V_per_m2": 0.17, "asymmetry": 0.4, "Vzz_axis": "along c", "isotope": "63Cu", "quadrupole_coupling_size_MHz": 0.909, "highest_NQR_line_MHz": 0.466}}}, "structure": {"cell": {"a": 2.531, "b": 4.129, "c": 8.272}, "sites": [["Ni", "2a", 0, 0, 0], ["Ni", "4l", 0, 0.5, 0.2464], ["Cu", "2d", 0, 0, 0.5]], "relaxed_in": "r²SCAN", "starting_structure": "a calculated one from the Materials Project"}, "ground_state": {"method": "r²SCAN", "program": "our DFT code", "energy_above_hull_meV_per_atom": 97, "magnetic_order": "ferromagnetic", "kind_of_order_is_decided_in_this_method": false}, "notes_on_the_results": {"notes": ["At Cu, a coarser mesh of k-points changes the gradient by 24%.", "By Löwdin's projections, Cu's d orbitals hold 9.77 electrons, and dxy + dx²−y² − (dxz + dyz)/2 − dz² is +0.01, with z along the axis of Vzz. These counts move charge from anions to cations, so they compare only between sites with like neighbours, and to about 0.03 electron. A positive imbalance makes Vzz more positive, but uneven p orbitals, which aren't counted, often outweigh it.", "The gradient at Ni1 and Ni2 is less sure than the known error says. In our repeats of gradients over 0.3 × 10²¹ V/m² that passed our other checks, our DFT code's and VASP's sizes differed by over a quarter at 17 of 48 sites of Ni and 12 of 44 of Ir, against 4% of all others.", "At Ni1 and Ni2, a coarser mesh of k-points may change the gradient by up to a quarter, or by 0.04 × 10²¹ V/m² where it is small.", "Where the asymmetry is near 1, Vzz's sign and axis say little.", "The remaining notes are on the crystal's structure and ground state.", "Another structure of this formula, one from Alexandria in space group R-3m, lies 71 meV per atom below the crystal.", "The magnetic order is undecided, since the lowest states are too close to rank with confidence."]}, "run_times": {"this_property": ["Our DFT code, r²SCAN single point with electric field gradients, 2 runs (4 atoms, spin-polarised): 49 s (10,404 k-points) and 2.9 min (25,432 k-points) on 16 vCPUs.", "Our DFT code, r²SCAN single point (4 atoms, 4,800 k-points, spin-polarised): 88 s on 16 vCPUs (Intel Xeon).", "Together these used 83 vCPU-minutes."]}}